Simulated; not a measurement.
{"formula": "Cs2Gd2SeS3", "space_group": "P3m1", "property": "orbital make-up of the electronic states", "method": {"name": "r²SCAN+rVV10, with Löwdin's projections of the states", "program": "our DFT code", "known_error": "In our tests on 61 crystals, our DFT code and VASP agreed within 0.05 eV on a centre and 1 point on a share nine times in ten, but another choice of orbitals often changes a share by 10 to 60% of itself, and typically moves a centre by 0.1 eV, or by 0.3 for an early metal's d and 0.7 for a metal's p."}, "notes": ["Our DFT code projects the states on free atoms' orbitals, made orthogonal by Löwdin's method, and our own script averages over energy, so counts and shares are approximate.", "A shell's centre is the mean energy of the middle 80% of its filled states, over all its element's atoms, and its marks are the means around their 10% and 90% points. Its count includes its share of the bonds, so a formally empty shell has one too.", "r²SCAN puts Gd's filled 4f states about 3 eV too high, and its empty ones too low.", "Energies are from the valence-band top, and states are counted down to −12 eV, or −17 for Cs 5p, Gd 5d, Se 4p and S 3p. A shell may have gaps between its marks, so its centre is a mean and needn't be a level. Weight in a distant band can pull a mark far out, and the centre too.", "The shares of the highest filled and the lowest empty state are means over any states that are degenerate with them. Those within 0.3 eV can differ, since a flatter band nearby can outweigh that state.", "The rest of the states lies in shells that aren't named, such as most elements' outer s, or in no orbital, as between the atoms. Most metals' empty p shells aren't projected on, so their neighbours' counts and shares take in part of that weight.", "The empty d shell of Cs isn't projected on, so the other atoms' shares take in part of that weight.", "The d shell of Gd is wide enough to take in part of the neighbours' states, so its weight in the filled states can be too high.", "These states are calculated without spin–orbit coupling, which would split Cs 5p, Gd 4f and Se 4p.", "The remaining notes are on the crystal's structure and ground state.", "The gap in r²SCAN+rVV10 is typically 20 to 30% too narrow, by our tests.", "r²SCAN+rVV10 can choose the wrong magnetic order, or give one to a crystal that really has none."], "values": {"filled_shells": {"Cs 5p": {"electrons_per_atom": 6.0, "centre_eV": -8.15, "lower_mark_eV": -8.7, "upper_mark_eV": -7.9}, "Gd 5d": {"electrons_per_atom": 1.8, "centre_eV": null, "lower_mark_eV": null, "upper_mark_eV": -1.1}, "Gd 4f": {"electrons_per_atom": 7.1, "centre_eV": -4.07, "lower_mark_eV": -4.1, "upper_mark_eV": -4.0}, "Se 4p": {"electrons_per_atom": 4.9, "centre_eV": -1.2, "lower_mark_eV": -2.4, "upper_mark_eV": -0.4}, "S 3p": {"electrons_per_atom": 4.9, "centre_eV": -1.61, "lower_mark_eV": -2.6, "upper_mark_eV": -0.7}}, "shares_within_0.3_eV_of_the_valence_band_top_percent": {"Se 4p": 60, "S 3p": 29, "Gd 5d": 5, "Gd 4f": 3, "the rest": 3}, "shares_within_0.3_eV_of_the_conduction_band_bottom_percent": {"Gd 5d": 61, "Gd 4f": 4, "S 3p": 4, "Se 4p": 1, "the rest": 29}, "shares_of_the_highest_filled_state_percent": {"Se 4p": 63, "S 3p": 29, "Gd 4f": 4, "Gd 5d": 2, "the rest": 2}, "shares_of_the_lowest_empty_state_percent": {"Gd 5d": 64, "S 3p": 4, "Se 4p": 1, "the rest": 32}}, "structure": {"cell": {"a": 4.14, "c": 16.174}, "sites": [["Cs", "1a", 0, 0, 0], ["Cs", "1b", "1/3", "2/3", 0.4927], ["Gd", "1c", "2/3", "1/3", 0.2462], ["Gd", "1c", "2/3", "1/3", 0.7539], ["Se", "1a", 0, 0, 0.6534], ["S", "1a", 0, 0, 0.3366], ["S", "1b", "1/3", "2/3", 0.1554], ["S", "1b", "1/3", "2/3", 0.8437]], "relaxed_in": "r²SCAN+rVV10", "starting_structure": "a calculated one from the Open Quantum Materials Database"}, "ground_state": {"method": "r²SCAN+rVV10", "program": "our DFT code", "energy_above_hull_meV_per_atom": 3, "magnetic_order": "antiferromagnetic"}, "notes_on_the_results": {"notes": ["Part of Gd 5d lies far down, among the s bands, which pull its lower mark down to −11.3 eV, and can pull its centre too, which comes out at −2.90 eV, so neither is given as a value.", "The highest energy at which Cs 5p holds most of the states is −7.71 eV, and the next band begins 3.55 eV above that."]}, "run_times": {"this_property": ["Our DFT code, r²SCAN+rVV10 single point with density of states (16 atoms, 72 k-points, 448-point k-mesh for the density of states, spin-polarised): 5.9 min on 16 vCPUs (Intel Xeon)."]}}